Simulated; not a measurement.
{"formula": "Sr2BiTe", "space_group": "Cmcm", "property": "orbital make-up of the electronic states", "method": {"name": "r²SCAN+rVV10, with Löwdin's projections of the states", "program": "our DFT code", "known_error": "In our tests on 61 crystals, our DFT code and VASP agreed within 0.05 eV on a centre and 1 point on a share nine times in ten, but another choice of orbitals often changes a share by 10 to 60% of itself, and typically moves a centre by 0.1 eV, or by 0.3 for an early metal's d and 0.7 for a metal's p."}, "notes": ["Our DFT code projects the states on free atoms' orbitals, made orthogonal by Löwdin's method, and our own script averages over energy, so counts and shares are approximate.", "A shell's centre is the mean energy of the middle 80% of its filled states, over all its element's atoms, and its marks are the means around their 10% and 90% points. Its count includes its share of the bonds, so a formally empty shell has one too.", "Energies are from the Fermi level, and states are counted down to −17 eV. A shell may have gaps between its marks, so its centre is a mean and needn't be a level. Weight in a distant band can pull a mark far out, and the centre too.", "Densities of states are of both spins, and are converged to about 5%, except beside narrow peaks and in dips. Those at the Fermi level are averaged over about 0.1 eV, so beside a steep edge they take in its tail.", "The rest of the states lies in shells that aren't named, such as most elements' outer s, or in no orbital, as between the atoms. Most metals' empty p shells aren't projected on, so their neighbours' counts and shares take in part of that weight.", "The empty d shell of Sr is projected on for the shares, and not for the counts.", "The d shell of Sr is wide enough to take in part of the neighbours' states, so its weight at the Fermi level can be too high.", "These states are calculated without spin–orbit coupling, which would split Bi 6p and Te 5p."], "values": {"filled_shells": {"Bi 6s": {"electrons_per_atom": 1.8, "centre_eV": -10.49, "lower_mark_eV": -11.2, "upper_mark_eV": -9.4}, "Bi 6p": {"electrons_per_atom": 4.3, "centre_eV": -1.83, "lower_mark_eV": -3.2, "upper_mark_eV": -0.3}, "Te 5s": {"electrons_per_atom": 1.8, "centre_eV": -11.13, "lower_mark_eV": -11.3, "upper_mark_eV": -11.0}, "Te 5p": {"electrons_per_atom": 5.4, "centre_eV": -2.72, "lower_mark_eV": -3.6, "upper_mark_eV": -2.1}}, "states_at_the_fermi_level_per_eV_per_atom": 0.47, "mean_states_per_eV_per_atom_in_ranges_from_the_fermi_level": {"−1.5 to 0 eV": 0.31, "−0.3 to 0 eV": 0.51, "0 to 0.3 eV": 0.41, "0 to 1.5 eV": 0.23}, "shares_at_the_fermi_level_percent": {"Bi 6p": 61, "Sr 4d": 27, "Te 5p": 3, "Bi 6s": 3, "the rest": 6}, "states_at_the_fermi_level_per_eV_per_atom_of_its_element": {"Sr 4d": 0.25, "Bi 6s": 0.051, "Bi 6p": 1.13, "Te 5s": 0.005, "Te 5p": 0.058}}, "structure": {"cell": {"a": 4.788, "b": 26.114, "c": 4.701}, "sites": [["Sr", "4c", 0, 0.0626, 0.25], ["Sr", "4c", 0, 0.3148, 0.25], ["Bi", "4c", 0, 0.4502, 0.25], ["Te", "4c", 0, 0.188, 0.25]], "relaxed_in": "r²SCAN+rVV10", "starting_structure": "a calculated one from the Alexandria database"}, "ground_state": {"method": "r²SCAN+rVV10", "program": "our DFT code", "energy_above_hull_meV_per_atom": 102, "magnetic_order": "none"}, "notes_on_the_results": {"notes": ["Within 1.5 eV of the Fermi level the density of states, per eV and atom and averaged over about 0.1 eV, is highest (0.53) at −0.30 eV. It stays above half of that from −0.58 to +0.53 eV. Within 1.5 eV of the Fermi level it is lowest (0.015) at +0.85 eV.", "The remaining notes are on the crystal's structure and ground state.", "Spin–orbit coupling takes the ground state's density of states at the Fermi level from 0.47 to 0.25 per eV per atom."]}, "run_times": {"this_property": ["Our DFT code, r²SCAN+rVV10 single point with density of states, 2 runs (8 atoms, 8×8×8 k-mesh, 14×14×14 k-mesh for the density of states): 70 to 75 s each on 16 vCPUs (Intel Xeon).", "Of these, the runs added for the analysis of the shells (methods run: r²SCAN+rVV10) used 19 vCPU-minutes.", "Of these, the runs added for the analysis of the Fermi level (methods run: r²SCAN+rVV10) used 20 vCPU-minutes.", "A calculation may also rest on runs that weren't added for it."]}}